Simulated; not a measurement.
{"formula": "CdZn4O5", "space_group": "I-4m2", "property": "point defect", "of": {"defect": "Dy on Cd's site"}, "method": {"name": "HSE06 supercell at one k-point, with the atoms held where r²SCAN left them after a search in PBEsol, and corrected for its size, with the 4f electrons of Dy held in the core, as many as Dy³⁺ has", "program": "VASP 6.6.1, with our DFT code for the band gap and the permittivities, and pydefect 0.10.1 for the correction", "known_error": "This sort of defect wasn't checked systematically, but donors' levels deeper than 0.1 eV were 0.3 eV from measured ones on average, and anion vacancies' 0.5 eV; any level at which the 4f shell of Dy gains or loses an electron is missing, and so is any charge that needs one."}, "notes": ["Charges from +1 to −1 were calculated, in a supercell of 90 atoms whose images lie 9.8 Å apart. There, at one mean-value k-point, away from Γ, VASP relaxed nine defect structures with PBEsol, and then, with r²SCAN, the best at each charge that the defect held. A relaxation stops, often at its first step in the second functional, once it is predicted to gain under 4 meV more in the first or 8 meV in the second, and that gain is counted. One that runs out of steps may have up to 50 meV left. The size correction (after Kumagai and Oba) uses a static permittivity of 10.1 to 10.4 by axis.", "Only the nearest neighbours are listed, so longer bonds may be left out.", "A shallow level's depth isn't the hybrid's own, since the model takes its mass and permittivity from the study in r²SCAN.", "The remaining notes are on the crystal's structure and ground state.", "The gap of an oxide of Zn, Cd, In or tetravalent Sn in r²SCAN is often half the real one."], "caution": "Some of these results are doubtful; see the notes after them.", "structure": {"cell": {"a": 3.276, "c": 23.46}, "sites": [["Cd", "2a", 0, 0, 0], ["Zn", "4e", 0, 0, 0.2028], ["Zn", "4e", 0, 0, 0.3914], ["O", "2c", 0, 0.5, 0.25], ["O", "4f", 0, 0.5, 0.0615], ["O", "4f", 0, 0.5, 0.6557]], "relaxed_in": "r²SCAN", "starting_structure": "a calculated one, made by putting other elements into a structure from the Materials Project or the Crystallography Open Database and relaxing it with the learned potential PET-OMat"}, "values": {"host_band_gap_eV": 1.89, "stable_charges": [1, 0], "transition_levels": [{"charges": "+1/0", "above_valence_band_eV": 1.86, "below_conduction_band_eV": 0.02, "kind": "shallow donor"}]}, "ground_state": {"method": "r²SCAN", "program": "our DFT code", "energy_above_hull_meV_per_atom": 38, "magnetic_order": "none"}, "notes_on_the_results": {"notes": ["VASP then ran HSE06 on two of the defect's structures and on the perfect cell, with the atoms held. Those are the states that were stable in r²SCAN or might become so, and the hybrid hasn't tested any other charge. The valence-band top is the perfect cell's highest level, moved by r²SCAN's step from its k-point to the true top, and the gap of 1.9 eV is HSE06's by our DFT code.", "As the Fermi level rises through the gap, the defect's charge goes from +1 to 0. (+1/0) is shallow: no deeper state of its electron was found, and a hydrogen-like model with a calculated band mass of 0.17 free-electron masses binds it by roughly 0.021 eV. No negative state was found to be stable in the gap.", "Counting from the valence-band top, the study from r²SCAN's energies, in the same gap, has (+1/0) shallow, about 0.021 eV from the conduction-band bottom by a hydrogen-like model.", "At a charge of +1, it has 4 O at 2.14 Å, where Cd had 4 O at 2.18 Å.", "In HSE06 some of the charge is in a band at a charge of 0, so that state is left out.", "The 4f electrons of Dy are held in the core, so any band edge, level or trapping that they would bring is left out. At a charge of −1 the extra electrons spread widely from each of the search's usual starting structures that settled in PBEsol, whose conduction band lies too low. So three distorted starting structures were relaxed again at a k-point where that band lies 0.96 eV higher. None gave a settled structure with those electrons localised in the gap. A DX centre isn't ruled out.", "These further numbers aren't settled. A state at a charge of 0 isn't counted, since some of the charge is in a band. If it is counted, then by HSE06's own states, at +1 and 0, (+1/0) lies 0.46 eV inside the conduction band. The energy of so spread an electron depends on the cell. At its one k-point, the perfect crystal's lowest empty level lies 0.74 eV above the conduction-band bottom, and the electron gains up to 0.12 eV by exchange with itself."]}, "run_times": {"this_property": ["Our DFT code, r²SCAN single point (10 atoms, 81 k-points): 4 s on 4 vCPUs (Intel Xeon 6975P-C).", "Our DFT code, HSE06 single point (10 atoms, 144 k-points): 15 min on 16 vCPUs (AMD EPYC).", "Our DFT code, r²SCAN single point with band energies (10 atoms, 243 k-points, bands at 4 k-points): 8 s on 4 vCPUs (AMD EPYC 9R45).", "Our DFT code, r²SCAN DFPT Γ-point phonons, permittivity and Born charges with their ground state (10 atoms, 288 k-points, 1,944-point k-mesh for the density and further k-points of its own for the field's response): 9.3 min on 4 vCPUs (Intel Xeon 6975P-C).", "pydefect, finite-size charge corrections, 9 runs: 2 to 4 s each on 4 vCPUs (AMD EPYC), summing to 29 s.", "Its runs, timed or not, include those on the perfect crystal, and the semilocal search for the defect's structures."]}}